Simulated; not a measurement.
{"material": "amorphous C₃₈Si₂₄B₂₀N₁₈ at 3.048 g/cm³", "nominal_atomic_percent": {"B": 20.0, "C": 38.0, "N": 18.0, "Si": 24.0}, "how_its_cells_were_made": "Learned potentials (NEPs) cooled 6 melts of about 100 atoms (starting temperature 4200 to 4900 K) at 9.6 to 40 K/ps, at the stated density. Of several coolings of each, the amorphous one of lowest energy was annealed by the learned potential PET-MAD. The amorphous ones were 6 from NEP89. VASP, in r²SCAN+rVV10 without spin, then relaxed each glass's atoms at 0 K. Springs hindered gas molecules from forming while it was hot. The density is an input. So fast a quench leaves far more dangling bonds than a real film has, and the composition may really crystallise or unmix.", "cell": "Number 1 of 6. One cell's values scatter about the glass's.", "atoms_in_the_cell": {"B": 20, "C": 38, "N": 18, "Si": 24}, "structure": {"method": "A learned potential's quench, last relaxed in r²SCAN+rVV10 by our DFT code.", "cubic_cell_side_angstrom": 9.55, "positions_angstrom": {"B": [[2.0, 0.73, 6.38], [1.26, 2.78, 7.79], [6.88, 3.73, 3.47], [6.11, 5.41, 0.86], [3.39, 3.03, 5.92], [5.75, 4.66, 6.39], [9.18, 2.41, 0.16], [9.49, 7.45, 3.74], [0.13, 4.44, 0.04], [8.34, 1.93, 7.52], [4.65, 3.9, 8.39], [9.13, 1.94, 2.92], [5.05, 2.01, 4.03], [7.91, 7.41, 4.44], [0.89, 2.71, 5.28], [3.65, 9.2, 6.09], [6.95, 3.42, 1.1], [8.08, 3.91, 4.76], [8.64, 0.27, 6.27], [4.69, 7.03, 2.92]], "C": [[6.37, 1.95, 1.48], [5.55, 4.59, 3.22], [7.37, 3.12, 7.25], [1.37, 4.13, 8.6], [9.45, 0.6, 3.67], [7.38, 1.52, 4.56], [4.8, 6.43, 1.25], [5.98, 4.24, 9.14], [1.93, 2.42, 6.43], [4.61, 3.57, 6.81], [7.79, 2.5, 3.68], [6.7, 4.56, 2.17], [0.46, 8.87, 3.07], [3.7, 2.7, 4.38], [0.98, 4.61, 3.89], [5.99, 1.39, 5.06], [0.16, 5.64, 0.95], [8.2, 3.57, 0.11], [0.51, 0.0, 6.84], [7.24, 4.22, 6.1], [7.4, 8.87, 4.1], [5.21, 1.9, 2.39], [1.34, 6.7, 0.89], [5.67, 6.03, 3.66], [6.88, 0.72, 1.0], [8.32, 0.38, 4.7], [0.35, 2.18, 1.49], [0.84, 1.87, 3.99], [7.74, 5.11, 3.32], [2.81, 4.13, 1.73], [2.66, 0.01, 5.02], [7.19, 3.73, 8.61], [6.99, 6.27, 3.87], [1.11, 9.23, 9.36], [3.09, 6.9, 3.33], [0.53, 0.39, 8.26], [0.12, 4.05, 5.08], [0.09, 1.79, 8.35]], "N": [[7.99, 6.21, 8.23], [7.64, 0.62, 7.28], [8.09, 7.25, 6.05], [6.17, 8.17, 8.55], [3.14, 0.22, 7.27], [8.11, 7.84, 1.23], [5.17, 8.58, 2.93], [5.4, 1.29, 8.24], [2.74, 0.63, 2.35], [4.73, 8.23, 5.89], [0.27, 4.93, 6.21], [3.52, 7.17, 8.31], [1.03, 7.26, 4.9], [4.15, 9.19, 0.4], [2.9, 5.69, 6.11], [5.6, 6.02, 6.84], [1.0, 6.91, 7.62], [2.8, 1.9, 9.45]], "Si": [[1.29, 3.37, 2.57], [2.96, 3.63, 9.48], [4.74, 7.66, 9.46], [4.36, 0.28, 1.96], [5.82, 2.12, 6.81], [1.58, 5.34, 7.22], [2.16, 5.91, 4.56], [7.04, 8.85, 2.22], [6.82, 7.14, 7.38], [3.85, 0.8, 8.68], [2.56, 1.36, 3.91], [1.74, 1.04, 0.99], [1.89, 7.56, 8.89], [2.95, 6.03, 1.71], [6.68, 0.27, 8.73], [9.41, 5.7, 2.82], [4.1, 6.79, 6.72], [0.27, 8.21, 1.4], [2.04, 8.33, 3.86], [7.91, 6.29, 0.4], [5.66, 9.03, 4.64], [0.3, 7.76, 6.37], [8.36, 5.52, 6.73], [4.17, 3.51, 2.78]]}}, "density": {"method": "It's an input.", "g_per_cm3": 3.05}, "pressure": {"method": "The static pressure at that density, in r²SCAN+rVV10 by our DFT code.", "known_error": "It was within 1.5 GPa of VASP's in 19 films. It depends on the quench, and isn't a prediction of a deposited film's stress.", "gpa": 7.4}, "thermal_conductivity": {"method": "Calculated by the harmonic theory of Allen and Feldman, in r²SCAN+rVV10 without spin, by our plane-wave PAW DFT code. That relaxed the cell's atoms again at its volume, to 0.003 eV/Å, and found its force constants by perturbation theory, at 500 eV and the k-point (¼, ¼, ¼). They were interpolated to 4×4×4 wavevectors, with the long-ranged forces of the Born charges. A mode's diffusivity sums its couplings to the others by the heat flux, and we gave that sum's delta function a Gaussian's standard deviation of 2.2 meV, which is four spacings of the lower half of the modes. The modes have Bose–Einstein statistics, and the structure is frozen at every temperature. Anharmonicity, the long free paths of sound waves, any electrons' heat and a film's interfaces are left out.", "known_error": "It failed its check, and can read far too low. For 17 films of silicon nitride, silicon and carbon at room temperature, it gave a median 0.7 of the measured value, and 0.4 to 1.0 for eight in ten. It told them apart no better than one constant does. Hydrogenated silicon came out at a third of the measured value, and a bulk diamond-like carbon at under a tenth. Three carbon films read 0.8 to 1.5 at room temperature, and 0.4 to 0.9 at 100 K.", "cautions": ["Some of these results are doubtful; see the notes after them."], "at_300_k_w_per_m_k": 1.64, "along_x_y_and_z_at_300_k_w_per_m_k": [1.72, 1.52, 1.68], "by_temperature_w_per_m_k": {"100 K": 0.52, "150 K": 0.896, "200 K": 1.21, "250 K": 1.45, "300 K": 1.64, "400 K": 1.89, "500 K": 2.04, "600 K": 2.14}, "notes_on_the_results": {"cautions": ["In this cell, halving or doubling the Gaussian changes the value at 300 K by 14%.", "In this cell, halving or doubling the Gaussian changes the value at 100 K by 35%."]}}, "dielectric_response": {"method": "Perturbation theory in r²SCAN+rVV10 by our DFT code, on a shifted 2×2×2 mesh, with the ions' part from the harmonic modes at Γ. One soft mode can dominate that part in a cell.", "known_error": "These weren't checked against measurements, and defect levels in a quenched cell's gap can inflate them. In 16 cells the electronic constant was a median 7% above that of a method in VASP, and the static one 11%.", "electronic_dielectric_constant": 7.48, "static_dielectric_constant": 12.1, "mean_born_charges_e": {"B": 1.43, "C": -1.47, "N": -2.78, "Si": 3.23}}, "run_times": ["r²SCAN+rVV10 relaxation, perturbation theory with a field and Allen–Feldman sums in our DFT code (100 atoms): 502 s on 16 vCPUs (AMD EPYC)."]}